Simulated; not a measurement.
{"formula": "SrFeIrO6", "space_group": "P312", "property": "effective masses", "method": {"name": "r²SCAN+U without spin–orbit coupling or phonons, as the bare bands' conductivity masses, averaged over each edge's carriers at 300 K", "program": "The DFT code and BoltzTraP2 26.3.1"}, "notes": ["A carrier's mass is the harmonic mean over directions.", "The distance to the next band is the least at one k-point, among the states within 0.1 eV of the edge.", "The masses are averaged over magnetic domains.", "Spin–orbit coupling on its heavy atoms can change the masses markedly.", "The moments are held in their order, which a real crystal may have lost at 300 K. Another order, even of nearly the same energy, can halve or double a heavy mass.", "These masses can depend strongly on the U, and with the same U two codes differed by a quarter in one of our tests. Real carriers in such a crystal may hop as small polarons, which are left out.", "The remaining notes are on the crystal's structure and ground state.", "With spin–orbit coupling a gap in r²SCAN+U is usually too narrow, so it needn't be nearer the real one than the gap without.", "The magnetic orders were compared without spin–orbit coupling, which is strong on Ir, and can change which is lowest.", "r²SCAN+U can choose the wrong magnetic order, or give one to a crystal that really has none."], "caution": "Some of these results are doubtful; see the notes after them.", "values": {"electron_mass_mₑ": 4.7, "electron_masses_by_direction_mₑ": {"in the ab plane": 3.3, "along c": 35}, "electron_density_of_states_mass_mₑ": 11, "effective_density_of_conduction_states_at_300_K_per_cm3": 9.4e+20, "distance_to_the_next_conduction_band_of_its_spin_eV": 0.03, "hole_mass_mₑ": 24, "hole_masses_by_direction_mₑ": {"in the ab plane": 24, "along c": 24}, "hole_density_of_states_mass_mₑ": 16, "effective_density_of_valence_states_at_300_K_per_cm3": 1.5e+21, "distance_to_the_next_valence_band_of_its_spin_eV": 0.01}, "structure": {"cell": {"a": 5.121, "c": 5.391}, "sites": [["Sr", "1a", 0, 0, 0], ["Fe", "1d", "1/3", "2/3", 0.5], ["Ir", "1f", "2/3", "1/3", 0.5], ["O", "6l", 0.3757, 0.0045, 0.6978]], "relaxed_in": "r²SCAN+U (U = 2.5 eV on Fe)", "starting_structure": "a calculated one from the Alexandria database"}, "ground_state": {"method": "r²SCAN+U", "program": "dft", "energy_above_hull_meV_per_atom": 46, "magnetic_order": "antiferromagnetic", "kind_of_order_is_decided_in_this_method": false}, "notes_on_the_results": {"notes": ["The gap of these bands, 0.63 eV, is well under HSE06's, 1.78, but HSE06 can overstate the gaps of such compounds, so either may be the nearer.", "The magnetic cell is twice as large as the crystal's primitive cell. That folds the bands, so the next band can be the same one, brought from another wavevector.", "The remaining notes are on the crystal's structure and ground state.", "The magnetic order is undecided, since the states that were compared may fill their orbitals differently.", "In its magnetic order, a distortion strains the crystal by up to 2.0% and shifts atoms by up to 0.09 Å, which is averaged out in the structure that is given.", "The crystal has moments on Ir, which has no U, and in our tests on such compounds the gap in r²SCAN+U was typically a third of HSE06's."], "on_the_method": {"known_error": "We have no test on magnets or on bands as narrow as its electrons' and holes', whose masses depend strongly on the functional and the U, and whose real carriers often hop as small polarons."}}, "run_times": {"this_property": ["r²SCAN+U single point with band energies, 6 runs (18 atoms, 150 k-points, spin-polarised): from 17 s (bands at 2 k-points) to 78 s (bands at 320 k-points) on 16 vCPUs (AMD EPYC), summing to 4.8 min.", "BoltzTraP2, band interpolation and Boltzmann transport (18 atoms, 12 bands, 420 irreducible k-points): 10 s on 4 vCPUs (AMD EPYC).", "Together these used 77 vCPU-minutes."]}}